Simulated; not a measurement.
{"property": "capture of carriers at a defect's level", "host": "α-Al₂O₃", "formula": "Al2O3", "space_group": "R-3c", "defect": "Ca on a site of Al next to Hf on a site of Al", "symbol": "Ca_Al–Hf_Al", "level": "(+2/+1)", "series": ["Capture at the levels of Ca_Al–Hf_Al in α-Al₂O₃", "Capture at the (+2/+1) level of Ca_Al in α-Al₂O₃, alone and with a neighbouring defect", "Capture at the (+2/+1) level of Hf_Al in α-Al₂O₃, alone and with a neighbouring defect"], "method": "Every value is calculated by DFT, and not measured, in our plane-wave PAW DFT code. Each is under its method's name: the screened hybrid HSE06; DD-r²SCAN, which is r²SCAN with a share of 1/ε∞ = 0.322 of unscreened exact exchange; the middle-range hybrid HISS; or plain r²SCAN, whose gap is too narrow. The cell has 190 sites, on r²SCAN's lattice, with one mean-value k-point and smooth cutoffs centred on 510 eV (HSE06 and HISS) and 540 eV (DD-r²SCAN and r²SCAN). Each charge's start came from a search of many sites, shapes and spins in r²SCAN and HSE06, on an earlier build. HSE06 relaxed those starts. To find two states that a downhill path joins, one charge's structure is then given the other charge and relaxed. Each method relaxed both states at those spins, and followed each along the line through the minima, with closed shells kept unpolarised. Lower electronic states were searched for at both minima's structures, and not at the other points. The points take a looser SCF tolerance than the default, which moved a test's energy by under 0.2 meV. Where the carrier leaves its orbital on the defect, the difference of the two curves is extended as a straight line. Levels have Kumagai and Oba's correction (Phys. Rev. B 89, 195205), and count from that method's own band edges. The ions beyond the cell are added, as a second vibration that a point charge displaces, to the relaxation energies, Huang–Rhys factors, light, barriers and cross-sections. Cross-sections follow Alkauskas, Yan and Van de Walle (Phys. Rev. B 90, 075202), on each method's anharmonic curves. All take HSE06's electron–phonon coupling with the bands within 26 meV of the edge, uncorrected for the cell's charge, and a point charge's Sommerfeld factor at HSE06's harmonic mean mass. That analysis is by our own code. There is no spin–orbit coupling, dispersion term, vibrational entropy or narrowing of the gap by vibrations.", "lab_check": {"result": "This kind missed most of the marks that were set before it was compared with measurements. Only its levels passed. The figures are HSE06's, mostly for Si, Ge and GaN, and no gate oxide or silicon nitride was checked.", "levels": "Passed in HSE06 and DD-r²SCAN, and missed in the other two. 55 of 57 were found, and missed by 0.13 eV on average (10% of the gap), and by up to 0.67. DD-r²SCAN's missed by 0.13, HISS's by 0.18 and r²SCAN's by 0.28. Differences within a host missed by 0.14 eV, which is 90% of their mean size, though those over 0.2 eV had the right sign in 93% of pairs. The only three in oxides (Ga₂O₃ and ZnO) were all about 0.4 eV too shallow (34 to 71% of their depth). HSE06's gaps of GaN and AlN are 8% too narrow, and the other hybrids' 5 to 16% too wide. Oxides' gaps may be further off.", "relaxation_energies": "Missed. 20 were too large by 0.17 eV on average (53% of the measured mean), as an offset and not a factor, and the other hybrids' were larger still. In GaN about 0.07 eV of that comes from how the measured ones are defined. Changes within a host were good to 28%, and those over 0.1 eV had the right sign in 96% of pairs. Ten phonon energies were 37% too low, largely as they leave out the ions beyond the cell.", "light": "Missed. All 16 energies were too low, by 0.45 eV on average (17%; DD-r²SCAN's missed by 12% and HISS's by 11%) and by up to 1.3 in ZnO, though changes over 0.2 eV within a host all had the right sign. Ten widths in GaN were within 11% on average, but their order was unreliable.", "cross_sections": "Missed badly. 30 of 44 got a value. The 16 that release under three times their relaxation energy were off by a median factor of 10, and by up to 10⁵. The other 14 were off by a median factor of about 6,000, and by up to 10¹⁰ or more, nearly all too low, as were all 7 at attractive centres.", "barriers": "Missed. The cross-sections' own had a value for only 11, which missed by 0.02 eV on average, or as much as their size. Of the 16 classical barriers on the curves, 8 were under 0.1 eV, and the rest were 0.12 to 2.3 eV. So a high barrier or a small cross-section here doesn't show that the real capture is slow."}, "known_error": "A random sample, of 69 levels of 25 defects, was repeated in HSE06 in a cell about twice as large, at one k-point. In gaps over 2 eV the levels moved by 0.3% of the gap on average, the relaxation energies by 1.5% of their mean and the barriers by 5% of theirs. In narrower gaps those were 1.3%, 7% and 27%, the last mostly in a few cases. Cross-sections typically moved under twofold, but at worst by over 10⁵ (in Ge). By the later, fuller set of those repeats, about one in nine distances between the minima, and one in seven Huang–Rhys factors, moved by 10% or more. Searching 26 crossings in all coordinates changed their barriers by about 20% of their mean, and lowered 5 by over 0.1 eV. In a small cell, VASP's HSE06 repeated 172 sums of the two relaxation energies to 0.3% of their mean in the wider gaps, and to 0.5% in the narrower. In one more it ended in another electronic state, and was 55% higher. A barrier that rests on an extended curve is rough. Searching 61 defects again, with three times the random moves, found a lower state at 7 of their 183 stable charges (4%).", "definitions": "Q is the mass-weighted distance along the straight line from the higher charge's minimum (x = 0) to the lower's (x = 1). A charge's relaxation energy is its energy at the other's structure above its own minimum. Its phonon energy is from the cell's curvature along Q about that minimum, and its Huang–Rhys factor counts the phonons in its relaxation. A barrier on the curves is the least classical energy at which the two states meet, with the carrier at its band's edge. Tunnelling or a crossing off the line can make a real activation energy far lower, and a repulsive centre's field adds to it. Marcus's is (released − λ)²/4λ, for the mean relaxation energy λ, where the two are within twofold. A capture is inverted if it releases more than the final charge's relaxation energy. Light's energies are vertical ones, between the level and that band's edge. They're given where they lie in the gap and both charges keep the carrier on the defect, and don't show that it glows. A width is at half height, for a Gaussian. It takes one vibration along the line for all those in the cell, and so is narrower than they would give wherever soft and stiff ones both take part. A cross-section is for direct capture by many phonons alone, into one final structure, and is the coefficient over √(3kT/m), with the density-of-states mass. It leaves out capture through excited or hydrogen-like states, other vibrations, Auger capture and light, so a real one can be far larger. The carrier is taken to be in its band, though many oxides trap holes by themselves. A host's atom between the sites, with an empty site beside it, has sometimes just swung aside by about 1 Å, with its bonds whole. A small v is a vacancy.", "notes_with_values_in_HSE06_unless_they_name_another_method": ["Some of these results are doubtful; see the notes after them."], "band_gap_eV": {"HSE06": 8.11, "DD-r²SCAN": 10.15, "HISS": 9.45, "r²SCAN": 7.15}, "level_above_valence_band_eV": {"HSE06": 0.36, "DD-r²SCAN": 1.32, "HISS": 0.78, "r²SCAN": -0.23}, "distance_between_the_minima_u½Å": {"HSE06": 1.77, "DD-r²SCAN": 2.13, "HISS": 2.08, "r²SCAN": 1.48}, "longest_move_of_an_atom_Å": {"HSE06": 0.18, "DD-r²SCAN": 0.2, "HISS": 0.2, "r²SCAN": 0.14}, "part_of_each_relaxation_energy_from_ions_beyond_the_cell_eV": 0.39, "states": [{"charge": 2, "net_spin_μB": 2, "structure_in_HSE06": "One Ca lies 0.43 Å from a 6-fold site of Al, with 6 O at 2.06 to 2.38 Å. One Hf lies on a 6-fold site of Al, with 6 O at 2.00 to 2.08 Å. Those two atoms are 3.07 Å apart.", "relaxation_is_a_rough_one_from_an_extended_curve_in": "HSE06, HISS and r²SCAN", "relaxation_energy_eV": {"HSE06": 1.38, "DD-r²SCAN": 1.5, "HISS": 1.56, "r²SCAN": 0.63}, "phonon_energy_meV": {"HSE06": 51, "DD-r²SCAN": 50, "HISS": 50, "r²SCAN": 39}, "Huang_Rhys_factor": {"HSE06": 23.0, "DD-r²SCAN": 26.0, "HISS": 27.0, "r²SCAN": 9.6}}, {"charge": 1, "net_spin_μB": 1, "structure_in_HSE06": "One Ca lies 0.41 Å from a 6-fold site of Al, with 6 O at 2.06 to 2.41 Å. One Hf lies on a 6-fold site of Al, with 6 O at 2.00 to 2.08 Å. Those two atoms are 3.05 Å apart.", "relaxation_energy_eV": {"HSE06": 1.53, "DD-r²SCAN": 1.88, "HISS": 1.88, "r²SCAN": 0.85}, "phonon_energy_meV": {"HSE06": 60, "DD-r²SCAN": 56, "HISS": 57, "r²SCAN": 55}, "Huang_Rhys_factor": {"HSE06": 22.0, "DD-r²SCAN": 30.0, "HISS": 30.0, "r²SCAN": 12.0}}], "electron_capture": {"reaction": "Ca_Al–Hf_Al(+2) + e⁻ → Ca_Al–Hf_Al(+1)", "centre": "attractive", "energy_released_eV": {"HSE06": 7.76, "DD-r²SCAN": 8.82, "HISS": 8.67, "r²SCAN": 7.38}, "barrier_rests_on_an_extended_curve_in": "HSE06, DD-r²SCAN, HISS and r²SCAN", "barrier_on_the_curves_eV": {"HSE06": "over 2.5", "DD-r²SCAN": "over 2.5", "HISS": "over 2.5", "r²SCAN": "over 2.5"}, "Marcus's_barrier_eV": {"HSE06": "over 2.5", "DD-r²SCAN": "over 2.5", "HISS": "over 2.5", "r²SCAN": "over 2.5"}, "emitted_light_eV": {"HSE06": 6.23, "DD-r²SCAN": 6.95, "HISS": 6.79, "r²SCAN": 6.53}, "its_width_at_0_K_eV": {"DD-r²SCAN": 0.81, "HISS": 0.81, "r²SCAN": 0.55}, "doubts_on_the_cross_section": "In HSE06 the capture releases over three times its relaxation energy, where one vibration gives far too little, and other routes usually take over. The coupling was taken at a minimum beyond the stretch over which the curves follow one orbital, so it may be another orbital's. An attractive centre often captures much faster through its hydrogen-like states.", "direct_multiphonon_cross_section_at_300_K_cm²": {"HSE06": "under 1e-24", "DD-r²SCAN": "under 1e-24", "HISS": "under 1e-24", "r²SCAN": "under 1e-24"}, "in_HSE06": {"coupling_eV_per_u½Å": 0.0061, "coupling_taken_at": "Ca_Al–Hf_Al(+2)", "Sommerfeld_factor_at_300_K": 20.0}}, "hole_capture": {"reaction": "Ca_Al–Hf_Al(+1) + h⁺ → Ca_Al–Hf_Al(+2)", "centre": "repulsive", "energy_released_eV": {"HSE06": 0.36, "DD-r²SCAN": 1.32, "HISS": 0.78, "r²SCAN": -0.23}, "barrier_rests_on_an_extended_curve_in": "HSE06, HISS and r²SCAN", "barrier_on_the_curves_eV": {"DD-r²SCAN": 0.01}, "Marcus's_barrier_eV": {"HSE06": 0.21, "DD-r²SCAN": 0.02, "HISS": 0.13, "r²SCAN": 0.31}, "absorbed_light_that_frees_the_carrier_eV": {"HSE06": 1.88, "DD-r²SCAN": 3.2, "HISS": 2.66, "r²SCAN": 0.62}, "doubts_on_the_cross_section": "The coupling was taken at a minimum beyond the stretch over which the curves follow one orbital, so it may be another orbital's.", "direct_multiphonon_cross_section_at_300_K_cm²": {"HSE06": 7e-22, "DD-r²SCAN": 7.4e-19, "HISS": 1.9e-20, "r²SCAN": 2e-24}, "its_range_among_the_hybrids_in_decades": 3.0, "in_HSE06": {"coupling_eV_per_u½Å": 0.0074, "coupling_taken_at": "Ca_Al–Hf_Al(+2)", "Sommerfeld_factor_at_300_K": 0.0013, "coefficient_at_300_K_cm³_per_s": 5.6e-15, "cross_section_cm²": {"150 K": 2.3e-23, "450 K": 6.1e-21}, "its_activation_energy_near_300_K_eV": 0.14}}, "agreement_between_methods": {"the_level_lies": {"in the gap's lower half": "HSE06, DD-r²SCAN and HISS", "outside the gap": "r²SCAN"}, "the_lower_barrier_on_the_curves_is": {"the hole's": "HSE06, DD-r²SCAN, HISS and r²SCAN"}, "the_electron's_capture_is": {"inverted": "HSE06, DD-r²SCAN, HISS and r²SCAN"}, "the_hole's_capture_is": {"not inverted": "HSE06, DD-r²SCAN, HISS and r²SCAN"}, "range_of_λ_among_the_hybrids_as_percent_of_its_mean": 16}, "atoms_in_HSE06": {"orbital_that_takes_the_carrier": "By Löwdin's projections at x = 0.5 and one k-point, which can make like atoms differ, it has 38% on O13 (mostly p) and 38% on O8 (mostly p), and 12% on the half of the atoms that is furthest from the defect.", "bonds_and_near_distances_that_change_most_Å_from_+2_to_+1": ["O8–O13 2.14 → 2.36", "O13–Al1 2.194 → 2.014", "Al3–O13 1.956 → 1.807", "Al1–O11 1.802 → 1.889", "Al2–O14 1.889 → 1.976", "O10–Ca1 2.921 → 3.001", "O8–Ca1 2.142 → 2.062"], "columns": "atom | place at x = 0, in Å from the defect's middle | move to x = 1, in Å | moments at x = 0 and 1, in μB | Bader charges likewise", "nearest_atoms": ["Ca1 | 0.03 0.03 1.54 | -0.09 0.02 -0.01 | 0.05 0.03 | 1.56 1.55", "Hf1 | -0.03 -0.03 -1.54 | 0.01 -0.01 0.01 | 0.00 0.00 | 2.75 2.75", "O1 | -0.83 -1.64 -2.42 | 0.00 0.00 -0.01 | 0.00 0.00 | -1.61 -1.61", "O2 | -1.01 1.47 -2.43 | 0.00 -0.01 0.00 | 0.00 0.00 | -1.61 -1.61", "O3 | 1.77 0.08 -2.42 | 0.00 0.00 0.00 | 0.00 0.00 | -1.61 -1.61", "O4 | -1.10 -1.64 2.00 | -0.01 -0.03 0.00 | 0.00 0.00 | -1.67 -1.67", "O5 | -1.60 0.02 -0.19 | -0.02 -0.01 -0.02 | 0.01 0.00 | -1.58 -1.59", "O6 | 0.76 -1.42 -0.21 | 0.00 0.00 0.00 | 0.00 0.00 | -1.59 -1.58", "O7 | 0.81 1.35 -0.21 | -0.02 0.02 -0.01 | 0.00 0.00 | -1.60 -1.60", "O8 | 2.10 -0.23 2.02 | -0.16 0.07 -0.01 | 0.37 0.00 | -1.37 -1.67", "O9 | -0.91 1.90 2.01 | -0.01 0.04 0.01 | 0.41 0.40 | -1.33 -1.34", "O10 | 0.90 1.27 4.03 | -0.01 0.03 0.04 | 0.01 0.00 | -1.72 -1.73", "O11 | 0.67 -1.49 4.08 | 0.03 -0.01 0.00 | 0.00 0.00 | -1.72 -1.72", "Al1 | 2.34 -1.45 3.41 | 0.07 0.04 -0.12 | 0.01 0.00 | 2.58 2.59", "O12 | -0.78 4.01 1.87 | -0.01 0.03 -0.01 | 0.44 0.45 | -1.33 -1.32", "O13 | 3.89 -1.39 1.85 | 0.02 -0.07 0.08 | 0.48 0.00 | -1.29 -1.72", "Al2 | 4.79 0.04 1.05 | -0.04 -0.08 0.06 | 0.01 0.00 | 2.59 2.59", "Al3 | 4.77 -2.82 2.86 | -0.01 0.03 -0.06 | 0.01 0.00 | 2.59 2.59", "O14 | 5.48 1.25 -0.22 | 0.00 -0.02 0.01 | 0.00 0.00 | -1.72 -1.72"]}, "curves_in_HSE06": {"columns": "x | Q in u½Å | the cell's energy in eV above its own minimum, of Ca_Al–Hf_Al(+2) | of Ca_Al–Hf_Al(+1). Brackets mark a point that the curve leaves out, as one charge's electrons are changing their state there or before it, and a dash one that wasn't obtained.", "points": ["-1.56 | -2.76 | 2.606 | –", "-1.15 | -2.05 | 1.406 | –", "-0.77 | -1.36 | 0.607 | –", "-0.39 | -0.68 | 0.151 | (1.440)", "0.00 | 0.00 | 0.000 | (1.133)", "0.25 | 0.44 | 0.060 | 0.732", "0.50 | 0.89 | 0.229 | 0.332", "0.75 | 1.33 | (0.470) | 0.084", "1.00 | 1.77 | (0.653) | 0.000", "1.32 | 2.34 | (0.830) | 0.146", "1.65 | 2.93 | (1.276) | 0.608", "1.99 | 3.52 | – | 1.409", "2.33 | 4.12 | – | 2.612"]}, "host_crystal": {"primitive_cell_Å": ["-4.7596 0.0000 0.0000", "2.3798 -4.1219 0.0000", "-2.3798 1.3740 4.3321"], "supercell_matrix": [[-2, -3, -1], [0, 2, -1], [3, 0, -1]], "nearest_image_Å": 12.7, "means_over_directions_in_r²SCAN": {"optical_permittivity": 3.1, "static_permittivity": 10.1, "mean_longitudinal_optical_phonon_meV": 108}, "masses_of_one_band_and_valley_in_HSE06": {"electron": {"density_of_states": 0.38, "harmonic_mean": 0.38}, "hole": {"density_of_states": 2.1, "harmonic_mean": 0.9}}}, "notes_on_the_results": {"notes_with_values_in_HSE06_unless_they_name_another_method": ["In HSE06 the carrier changes its orbital on the defect between the minima. The curves keep to one orbital, so barriers beyond that change are less sure.", "In r²SCAN the level lies outside the gap, so one of the two charges would give up its carrier to a band."]}, "run_times": ["HSE06 relaxation and search for lower electronic states in our DFT code, 3 runs (190 atoms): 22 to 37 s each on one H100.", "HSE06 in our DFT code: both charges' relaxations, the points of both curves, and the searches for lower electronic states (190 atoms): 194 s on one H100.", "HSE06 relaxation of the perfect supercell, and band edges in the primitive cell, in our DFT code (190 atoms): 22 s on one H200.", "HSE06 electron–phonon couplings with the band edges in our DFT code (190 atoms): 77 s on one H100.", "DD-r²SCAN in our DFT code: both charges' relaxations, the points of both curves, and the searches for lower electronic states (190 atoms): 301 s on one H100.", "DD-r²SCAN relaxation of the perfect supercell, and band edges in the primitive cell, in our DFT code (190 atoms): 14 s on one H200.", "HISS in our DFT code: both charges' relaxations, the points of both curves, and the searches for lower electronic states (190 atoms): 280 s on one H100.", "HISS relaxation of the perfect supercell, and band edges in the primitive cell, in our DFT code (190 atoms): 28 s on one H200.", "r²SCAN in our DFT code: both charges' relaxations, the points of both curves, and the searches for lower electronic states (190 atoms): 943 s on 32 vCPUs (AMD EPYC 9755).", "r²SCAN relaxation of the perfect supercell, and band edges in the primitive cell, in our DFT code (190 atoms): 12 s on 32 vCPUs (AMD EPYC)."]}